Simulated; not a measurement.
{"formula": "Na3Mn(CO3)(PO4)", "space_group": "P2_1/m", "property": "effective masses", "method": {"name": "r²SCAN+U without spin–orbit coupling or phonons, as the bare bands' conductivity masses, averaged over each edge's carriers at 300 K", "program": "The DFT code and BoltzTraP2 26.3.1"}, "notes": ["A carrier's mass is the harmonic mean over directions.", "The distance to the next band is the least at one k-point, among the states within 0.1 eV of the edge.", "The moments are held in their order, which a real crystal may have lost at 300 K. Another order, even of nearly the same energy, can halve or double a heavy mass.", "Values are capped at 50 mₑ. A heavier mass is only rough, and the interpolation's noise can make it far too light.", "These masses can depend strongly on the U, and with the same U two codes differed by a quarter in one of our tests. Real carriers in such a crystal may hop as small polarons, which are left out.", "The remaining notes are on the crystal's structure and ground state.", "In our tests on oxides of divalent Mn or Ni, the gap in r²SCAN with a U was mostly too narrow, by up to 1.8 eV.", "r²SCAN+U can choose the wrong magnetic order, or give one to a crystal that really has none."], "caution": "Some of these results are doubtful; see the notes after them.", "values": {"electron_mass_mₑ": 0.58, "electron_masses_by_direction_mₑ": {"at 23° from a": 0.56, "along b": 0.57, "at 7° from [101]": 0.61}, "electron_density_of_states_mass_mₑ": 0.57, "effective_density_of_conduction_states_at_300_K_per_cm3": 1.1e+19, "distance_to_the_next_conduction_band_of_its_spin_eV": 1.17, "hole_mass_mₑ": "over 50", "hole_masses_by_direction_mₑ": {"along b": 35, "along c": "over 50", "along a": "over 50"}, "hole_density_of_states_mass_mₑ": 17, "effective_density_of_valence_states_at_300_K_per_cm3": 1.8e+21, "distance_to_the_next_valence_band_of_its_spin_eV": 0.08}, "structure": {"cell": {"a": 5.116, "b": 6.726, "c": 8.972, "beta": 90.33}, "sites": [["Na", "2e", 0.2394, 0.25, 0.4174], ["Na", "4f", 0.247, 0.5005, 0.7579], ["Mn", "2e", 0.7771, 0.25, 0.8626], ["C", "2e", 0.7371, 0.25, 0.5611], ["P", "2e", 0.3004, 0.25, 0.0897], ["O", "2e", 0.1779, 0.25, 0.9326], ["O", "2e", 0.5301, 0.25, 0.6427], ["O", "2e", 0.6019, 0.25, 0.0728], ["O", "2e", 0.7176, 0.25, 0.4183], ["O", "2e", 0.9639, 0.25, 0.6246], ["O", "4f", 0.2186, 0.0661, 0.1813]], "relaxed_in": "r²SCAN+U (U = 1.7 eV on Mn)", "starting_structure": "a measured one from the Crystallography Open Database"}, "ground_state": {"method": "r²SCAN+U", "program": "dft", "energy_above_hull_meV_per_atom": 0, "magnetic_order": "antiferromagnetic"}, "notes_on_the_results": {"notes": ["Holes: 35.4 mₑ along b, 71 along c and 5700 along a, with a harmonic mean of 71. Their density-of-states mass, with all bands and valleys, is 17.4 mₑ. At the edge's own wavevector, the next band of its spin lies 0.09 eV lower. Among the states within 0.1 eV of the edge, that vertical distance falls to about 0.08 eV.", "The magnetic cell is twice as large as the crystal's primitive cell. That folds the bands, so the next band can be the same one, brought from another wavevector."], "on_the_method": {"known_error": "We have no test on magnets or on bands as narrow as its holes', whose masses depend strongly on the functional and the U, and whose real carriers often hop as small polarons."}}, "run_times": {"this_property": ["r²SCAN+U single point with band energies, 6 runs (52 atoms, 72 k-points, spin-polarised): from 37 s (bands at 1 k-point) to 5.0 min (bands at 320 k-points) on 16 vCPUs (AMD EPYC), summing to 15 min.", "BoltzTraP2, band interpolation and Boltzmann transport (52 atoms, 10 bands, 410 irreducible k-points): 4 s on 4 vCPUs (AMD EPYC).", "Together these used 4.1 vCPU-hours."]}}